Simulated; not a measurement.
{"series": "Capture at the levels of Se_C in 4H-SiC", "what_changes": "the charge", "about": "These values are gathered from the members' own records, and the series may have further members that aren't given here. A pair of members is compared in the methods that have both. The methods disagree on it if two put it in opposite orders, each by more than any stated margin, and it's otherwise too close to tell if one is within that margin. Signs are counted likewise. A percentage is null where the mean size is within the margin. Agreement between methods doesn't show that they're right.", "quantities": [{"quantity": "the level above the valence band, in eV", "methods_and_checks": ["DFT, in supercells of 120 to 224 sites, with the screened hybrid HSE06, r²SCAN with 1/ε∞ of exact exchange (DD-r²SCAN), the middle-range hybrid HISS and plain r²SCAN. Each has its own band edges and its own curves, along the line between the two charges' minima. A small v is a vacancy. HSE06's levels passed their lab check, missing 55 measured ones, mostly in Si, Ge and GaN, by 0.13 eV on average (10% of the gap), while HISS's and r²SCAN's failed it. HSE06's differences within a host missed by 0.14 eV, nearly their own mean size, its only three in oxides were about 0.4 eV too shallow, and no gate oxide or silicon nitride was checked."], "members": [{"member": "(+2/+1)", "note": "It lies on the hexagonal site of C.", "HSE06": 2.51, "DD-r²SCAN": 2.6, "HISS": 2.91, "r²SCAN": 2.01}, {"member": "(+1/0)", "note": "It lies on the hexagonal site of C.", "HSE06": 2.74, "DD-r²SCAN": 2.93, "HISS": 3.17, "r²SCAN": 2.33}], "agreement": {"margin": 0.03, "all methods": {"on_each_member's_sign": {"disagree": 0}, "on_each_pair's_order": {"disagree": 0}}, "DD-r²SCAN against HSE06": {"on_each_member's_sign": {"disagree": 0}, "on_each_pair's_order": {"disagree": 0}, "mean_difference": 0.14, "mean_absolute_difference_as_percent_of_the_mean_size": 5.3, "mean_absolute_difference_in_changes_between_members_as_percent_of_their_mean_size": 43.5}, "HISS against HSE06": {"on_each_member's_sign": {"disagree": 0}, "on_each_pair's_order": {"disagree": 0}, "mean_difference": 0.415, "mean_absolute_difference_as_percent_of_the_mean_size": 15.8, "mean_absolute_difference_in_changes_between_members_as_percent_of_their_mean_size": 13.0}, "r²SCAN against HSE06": {"on_each_member's_sign": {"disagree": 0}, "on_each_pair's_order": {"disagree": 0}, "mean_difference": -0.455, "mean_absolute_difference_as_percent_of_the_mean_size": 17.3, "mean_absolute_difference_in_changes_between_members_as_percent_of_their_mean_size": 39.1}}}, {"quantity": "the mean of the two charges' relaxation energies, in eV", "methods_and_checks": ["DFT, in supercells of 120 to 224 sites, with the screened hybrid HSE06, r²SCAN with 1/ε∞ of exact exchange (DD-r²SCAN), the middle-range hybrid HISS and plain r²SCAN. Each has its own band edges and its own curves, along the line between the two charges' minima. A small v is a vacancy. These missed their lab check: 20 in HSE06, mostly in GaN, were too large by 0.17 eV on average (53% of their mean), as an offset and not a factor, though changes within a host were good to 28%."], "members": [{"member": "(+2/+1)", "note": "It lies on the hexagonal site of C. HSE06's, DD-r²SCAN's, HISS's and r²SCAN's rest on an extended curve.", "HSE06": 0.46, "DD-r²SCAN": 0.6, "HISS": 0.6, "r²SCAN": 0.47}, {"member": "(+1/0)", "note": "It lies on the hexagonal site of C.", "HSE06": 0.43, "DD-r²SCAN": 0.49, "HISS": 0.55, "r²SCAN": 0.38}], "agreement": {"margin": 0.03, "all methods": {"on_each_member's_sign": {"disagree": 0}, "on_each_pair's_order": {"agree": 0, "disagree": 0}}, "DD-r²SCAN against HSE06": {"on_each_member's_sign": {"disagree": 0}, "on_each_pair's_order": {"agree": 0, "disagree": 0}, "mean_absolute_difference_as_percent_of_the_mean_size": 22.5, "mean_absolute_difference_in_changes_between_members_as_percent_of_their_mean_size": 266.7}, "HISS against HSE06": {"on_each_member's_sign": {"disagree": 0}, "on_each_pair's_order": {"agree": 0, "disagree": 0}, "mean_difference": 0.13, "mean_absolute_difference_as_percent_of_the_mean_size": 29.2, "mean_absolute_difference_in_changes_between_members_as_percent_of_their_mean_size": 66.7}, "r²SCAN against HSE06": {"on_each_member's_sign": {"disagree": 0}, "on_each_pair's_order": {"agree": 0, "disagree": 0}, "mean_difference": -0.02, "mean_absolute_difference_as_percent_of_the_mean_size": 6.7, "mean_absolute_difference_in_changes_between_members_as_percent_of_their_mean_size": 200.0}}}, {"quantity": "the classical barrier to capturing an electron, in eV, where the level is in the gap and the curves give one under 2.5", "methods_and_checks": ["DFT, in supercells of 120 to 224 sites, with the screened hybrid HSE06, r²SCAN with 1/ε∞ of exact exchange (DD-r²SCAN), the middle-range hybrid HISS and plain r²SCAN. Each has its own band edges and its own curves, along the line between the two charges' minima. A small v is a vacancy. These missed their lab check: half of 16 in HSE06 were 0.12 to 2.3 eV where the measured activation energy is under 0.09, so a high one doesn't show that the real capture is slow."], "members": [{"member": "(+2/+1)", "note": "It lies on the hexagonal site of C. HSE06's is 0.0 to 0.1, by where the extension begins. DD-r²SCAN's, HISS's and r²SCAN's rest on an extended curve.", "r²SCAN": 0.09}, {"member": "(+1/0)", "note": "It lies on the hexagonal site of C. HSE06's, DD-r²SCAN's and HISS's rest on an extended curve.", "HSE06": 0.01, "DD-r²SCAN": 0.04, "HISS": 0.01, "r²SCAN": 0.0}]}, {"quantity": "the classical barrier to capturing a hole, in eV, where the level is in the gap and the curves give one under 2.5", "methods_and_checks": ["DFT, in supercells of 120 to 224 sites, with the screened hybrid HSE06, r²SCAN with 1/ε∞ of exact exchange (DD-r²SCAN), the middle-range hybrid HISS and plain r²SCAN. Each has its own band edges and its own curves, along the line between the two charges' minima. A small v is a vacancy. These missed their lab check: half of 16 in HSE06 were 0.12 to 2.3 eV where the measured activation energy is under 0.09, so a high one doesn't show that the real capture is slow."], "members": [{"member": "(+2/+1)", "note": "It lies on the hexagonal site of C."}, {"member": "(+1/0)", "note": "It lies on the hexagonal site of C."}]}]}